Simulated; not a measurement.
{"material": "amorphous SiO₂/largely crystalline HfO₂ with an oxide layer of 50% Ag and 50% Dy", "family": "dipole layers between amorphous silica and largely crystalline hafnia", "design": {"dopant": "Ag", "codopant": "Dy", "share": 50}, "added_cations_1e14_per_cm2": {"Ag": 3.63, "Dy": 3.63}, "method": "Learned potentials made this structure. NEP89 quenched the two films, and PET-MAD relaxed them, and then, with every mass set to 25 u, melted the middle of the stack at 5000 K, held it at 3200 K for 4.5 ps, cooled it to 1400 K in 9 ps and then to 100 K, and relaxed it. r²SCAN in our DFT code at 500 eV (PAW, Γ point, dipole correction) then relaxed it for up to 12 steps, towards 0.12 eV/Å. Atoms tagged 0 stayed where the potentials put them, and those tagged 2 moved as one body. The undoped stacks' and crystalline oxides' values were calculated beforehand in our DFT code, with the same PAW files. A threshold shift is the vacuum step of a blank, which is the same stack with a layer of HfO₂, less this stack's. The learned potential is poor for open 4f shells, so it melted Y in place of Dy, and only the DFT relaxation tells the two apart. There Dy is trivalent, with its 4f electrons held in the core, so their levels are left out of the gap.", "check_against_measurements": "This method missed its check: for six elements, differences between mean shifts were 0.32 V off, where 0.25 was allowed and predicting no change gives 0.44. That supports a large change's direction, and not its size. The other quantities are unchecked. No measured shift was compared for Ag. Measured with Dy alone, in other stacks: about −0.25 V from a 1 nm cap, of which an unknown share reached the interface (Van Elshocht et al., Journal of Vacuum Science and Technology B 27, 209, 2009).", "limits": "There is no silicon channel, gate metal or fixed charge, and the layer was put at the interface by hand. The potentials have no explicit long-range electrostatics. PET-MAD's energies favour large dipoles more than r²SCAN's do, so it probably exaggerates differences between layers. The slab's free faces can set its gap. The melt's height is fixed by an assumed volume for each oxide, which the added thickness mostly repeats.", "note": "This is one small glass. Its step scatters from glass to glass by 0.6 to 1.2 V, depending on the layer, so only the mean of many is a prediction. A state's shares are as our DFT code divides it among the atoms, and another division would give other shares.", "caution": "Some of these results are doubtful; see the notes after them.", "zero_of_the_shifts": "The blank only adds HfO₂ to HfO₂, which should shift nothing, yet its vacuum step lies 0.26 ± 0.05 V from that of the stack with no layer, for an unknown cause. So the zero of these shifts is unsure by about that much, and those from the blank were mostly more negative than the measured ones.", "threshold_shift_of_all_cells_V": {"mean": -0.834, "standard_error": 0.084, "cells": 120, "mean_from_the_stack_with_no_layer": -0.566}, "r2SCAN": {"vacuum_step_hafnia_less_silica_eV": -0.556, "slab_gap_eV": 2.598, "highest_filled_state_shares": {"Si": 0.0, "O": 0.46, "Hf": 0.02, "Ag": 0.5, "Dy": 0.02}, "lowest_empty_state_shares": {"Si": 0.06, "O": 0.49, "Hf": 0.02, "Ag": 0.38, "Dy": 0.05}, "threshold_shift_V": -0.97, "largest_force_left_eV_per_angstrom": 0.264, "dopants": {"Ag": {"effective_coordination_number": 2.57, "oxygen_bond_angstrom": 2.199, "share_of_its_oxygens_on_Si": 0.5, "share_of_its_oxygens_on_Hf": 0.4}, "Dy": {"effective_coordination_number": 4.54, "oxygen_bond_angstrom": 2.189, "share_of_its_oxygens_on_Si": 0.27, "share_of_its_oxygens_on_Hf": 0.67}}, "Si_O_Si_bridges": 46, "oxygens_on_one_Si": 4, "O_O_bonds": 0}, "structure_from_the_learned_potentials": {"cell_angstrom": [10.5, 10.5, 29.0], "elements": "Si Si O O Si O Si O Si Si O O O O O O Si O O Si O O Si O O O O O Si O O O O Si O O Si Si O O Si O Si Si O O Si Si O O O O O O Si O O O O O O O Si O O Si O Si Si O O Si O O O Hf Hf O Hf Hf O Hf Hf O O O O O O Hf O O O O O O O O O Hf Hf O O O Hf Hf O O O Hf O O O O Hf O Hf O O Hf Hf O Hf Hf Hf Hf O O O O O Hf O Hf O O O O O Hf O O O Hf O O O O Ag Dy O Dy O Ag Ag Dy O Dy O Ag", "tags": "1010111100011110001000011011000000011001111000111010100111000110000100011122122211121221221112212221211211121222212111221211212111222211212111221111111111111111", "positions_angstrom": [[0.133, 4.982, 10.971], [3.743, 7.962, 6.306], [6.848, 5.575, 12.869], [6.683, 7.696, 8.201], [8.523, 5.825, 13.143], [10.162, 6.046, 9.84], [6.402, 9.521, 12.106], [2.693, 5.604, 9.261], [7.82, 4.75, 7.359], [2.595, 2.684, 7.635], [5.491, 1.182, 6.472], [2.593, 10.445, 12.316], [4.195, 6.296, 12.207], [5.392, 10.432, 12.989], [6.081, 9.789, 10.527], [7.615, 5.301, 8.877], [2.109, 6.927, 8.615], [10.08, 1.79, 8.472], [6.257, 6.71, 10.612], [6.416, 6.373, 9.085], [4.412, 10.348, 8.434], [3.906, 3.559, 7.954], [4.159, 0.345, 6.898], [7.969, 9.777, 12.442], [6.043, 8.06, 12.73], [9.396, 4.462, 7.195], [3.967, 1.707, 13.762], [4.426, 1.186, 10.929], [6.806, 7.455, 6.589], [1.114, 6.364, 7.483], [6.284, 1.548, 8.969], [2.072, 2.208, 9.071], [2.573, 7.153, 5.454], [4.028, 4.717, 9.075], [5.128, 5.672, 8.422], [0.169, 3.495, 10.372], [10.184, 7.65, 9.567], [6.64, 1.864, 7.403], [7.368, 5.939, 6.333], [1.606, 5.374, 11.576], [0.989, 0.345, 12.369], [8.702, 5.182, 14.595], [9.234, 8.759, 12.257], [9.496, 8.738, 6.661], [3.752, 9.564, 6.006], [1.523, 3.654, 6.962], [4.004, 0.746, 12.486], [0.586, 2.073, 9.722], [4.08, 4.261, 10.673], [0.493, 5.216, 5.266], [9.457, 5.03, 12.096], [6.892, 3.44, 7.126], [0.636, 1.28, 13.601], [9.544, 8.254, 8.222], [1.056, 6.641, 5.891], [9.31, 8.36, 10.705], [1.3, 7.94, 9.591], [0.575, 0.939, 10.883], [3.296, 7.754, 7.87], [2.926, 1.389, 6.745], [8.011, 1.134, 7.006], [0.133, 9.446, 12.65], [3.174, 5.014, 11.901], [10.473, 7.84, 5.709], [5.292, 7.533, 5.973], [9.605, 1.288, 6.978], [10.063, 10.273, 6.596], [5.273, 0.473, 9.703], [0.107, 3.94, 6.258], [7.954, 8.522, 6.119], [10.096, 2.412, 5.869], [5.771, 6.605, 12.126], [3.187, 4.03, 17.967], [3.275, 9.405, 19.829], [1.974, 4.132, 21.917], [8.694, 0.631, 23.299], [7.226, 2.163, 18.284], [4.692, 7.637, 21.724], [3.447, 0.633, 23.309], [6.108, 2.382, 22.198], [0.498, 4.152, 18.124], [1.827, 9.375, 18.251], [1.823, 2.379, 18.383], [9.944, 4.135, 21.713], [0.593, 2.372, 20.071], [9.943, 0.634, 21.717], [4.743, 2.386, 23.675], [5.716, 7.716, 18.297], [4.693, 0.637, 21.721], [0.86, 5.883, 22.199], [1.703, 2.377, 16.277], [8.306, 0.487, 18.089], [8.614, 2.373, 19.752], [9.942, 7.634, 21.714], [1.973, 7.635, 21.919], [5.832, 9.552, 20.026], [9.991, 2.386, 23.673], [7.551, 9.384, 23.723], [7.55, 5.879, 23.728], [7.027, 9.358, 18.254], [6.108, 9.383, 22.201], [5.829, 2.568, 19.858], [5.146, 3.174, 15.602], [2.3, 2.383, 23.734], [9.672, 7.626, 19.57], [9.685, 0.54, 19.624], [5.795, 5.682, 19.951], [2.301, 9.384, 23.733], [0.601, 9.401, 19.996], [3.445, 7.633, 23.31], [7.222, 0.633, 21.907], [4.693, 4.14, 21.723], [1.973, 0.633, 21.92], [2.999, 7.647, 18.034], [0.86, 2.383, 22.202], [3.258, 2.385, 19.95], [7.019, 6.09, 18.354], [8.578, 5.857, 19.752], [9.992, 9.379, 23.673], [8.697, 7.63, 23.3], [9.676, 4.146, 19.621], [7.55, 2.381, 23.722], [4.389, 0.645, 19.586], [4.293, 7.668, 19.634], [0.859, 9.382, 22.202], [1.814, 5.898, 18.29], [7.223, 4.133, 21.908], [0.59, 5.863, 20.064], [6.116, 5.72, 16.599], [0.519, 7.574, 18.085], [7.22, 7.631, 21.915], [3.445, 4.133, 23.31], [9.992, 5.88, 23.67], [8.696, 4.13, 23.298], [2.041, 5.629, 16.163], [0.44, 0.69, 18.03], [4.742, 5.884, 23.685], [8.554, 9.315, 19.86], [2.3, 5.884, 23.73], [4.316, 4.102, 19.686], [3.238, 5.861, 19.814], [7.813, 4.133, 17.913], [4.744, 9.386, 23.679], [6.106, 5.881, 22.206], [3.15, 4.229, 13.271], [1.612, 9.618, 16.173], [8.238, 7.671, 17.977], [7.415, 2.014, 16.185], [5.89, 7.629, 15.614], [5.593, 0.919, 15.641], [6.518, 9.566, 16.24], [3.09, 3.779, 15.434], [5.666, 0.789, 17.975], [1.973, 7.658, 15.513], [5.366, 3.45, 13.141], [0.458, 0.793, 15.706], [8.908, 7.405, 13.109], [7.105, 4.106, 15.707], [2.985, 0.659, 18.093], [0.091, 5.385, 15.486]]}, "structure_after_r2SCAN": {"cell_angstrom": [10.5, 10.5, 29.0], "elements": "Si Si O O Si O Si O Si Si O O O O O O Si O O Si O O Si O O O O O Si O O O O Si O O Si Si O O Si O Si Si O O Si Si O O O O O O Si O O O O O O O Si O O Si O Si Si O O Si O O O Hf Hf O Hf Hf O Hf Hf O O O O O O Hf O O O O O O O O O Hf Hf O O O Hf Hf O O O Hf O O O O Hf O Hf O O Hf Hf O Hf Hf Hf Hf O O O O O Hf O Hf O O O O O Hf O O O Hf O O O O Ag Dy O Dy O Ag Ag Dy O Dy O Ag", "tags": "1010111100011110001000011011000000011001111000111010100111000110000100011122122211121221221112212221211211121222212111221211212111222211212111221111111111111111", "positions_angstrom": [[0.17, 5.09, 10.959], [3.743, 7.962, 6.306], [6.987, 5.643, 12.921], [6.683, 7.696, 8.201], [8.673, 5.987, 13.105], [10.091, 6.22, 9.945], [6.364, 9.532, 12.057], [2.682, 5.586, 9.215], [7.82, 4.75, 7.359], [2.595, 2.684, 7.635], [5.491, 1.182, 6.472], [2.51, 10.783, 12.455], [4.281, 6.288, 12.267], [5.172, 10.226, 12.864], [6.093, 9.773, 10.464], [7.615, 5.301, 8.877], [2.109, 6.927, 8.615], [10.08, 1.79, 8.472], [6.293, 6.66, 10.622], [6.416, 6.373, 9.085], [4.412, 10.348, 8.434], [3.906, 3.559, 7.954], [4.159, 0.345, 6.898], [7.908, 9.924, 12.396], [6.197, 8.049, 12.698], [9.396, 4.462, 7.195], [4.332, 1.873, 13.669], [4.425, 1.205, 10.885], [6.806, 7.455, 6.589], [1.114, 6.364, 7.483], [6.284, 1.548, 8.969], [2.072, 2.208, 9.071], [2.573, 7.153, 5.454], [4.028, 4.717, 9.075], [5.128, 5.672, 8.422], [0.2, 3.65, 10.246], [10.22, 7.797, 9.602], [6.64, 1.864, 7.403], [7.368, 5.939, 6.333], [1.65, 5.521, 11.507], [0.912, 0.66, 12.452], [8.897, 5.557, 14.618], [9.257, 9.016, 12.228], [9.496, 8.738, 6.661], [3.752, 9.564, 6.006], [1.523, 3.654, 6.962], [4.038, 0.848, 12.473], [0.575, 2.167, 9.708], [4.079, 4.299, 10.675], [0.493, 5.216, 5.266], [9.548, 5.054, 12.135], [6.892, 3.44, 7.126], [0.506, 1.717, 13.552], [9.544, 8.254, 8.222], [1.056, 6.641, 5.891], [9.477, 8.729, 10.662], [1.346, 7.982, 9.571], [0.511, 1.106, 10.916], [3.296, 7.754, 7.87], [2.926, 1.389, 6.745], [8.011, 1.134, 7.006], [0.075, 9.757, 12.78], [3.181, 5.057, 11.906], [10.473, 7.84, 5.709], [5.292, 7.533, 5.973], [9.605, 1.288, 6.978], [10.063, 10.273, 6.596], [5.274, 0.473, 9.694], [0.107, 3.94, 6.258], [7.954, 8.522, 6.119], [10.096, 2.412, 5.869], [5.856, 6.602, 12.148], [3.331, 5.002, 17.834], [3.402, 10.4, 19.72], [2.113, 5.121, 21.804], [8.833, 1.62, 23.186], [7.356, 3.131, 18.198], [4.832, 8.626, 21.611], [3.586, 1.622, 23.196], [6.247, 3.372, 22.085], [0.651, 5.136, 18.014], [1.976, 10.357, 18.145], [1.97, 3.351, 18.277], [10.084, 5.125, 21.6], [0.75, 3.373, 19.966], [10.083, 1.623, 21.604], [4.882, 3.376, 23.562], [5.877, 8.711, 18.175], [4.832, 1.626, 21.608], [1.0, 6.872, 22.086], [1.738, 3.326, 16.167], [8.505, 1.478, 17.938], [8.778, 3.372, 19.625], [10.081, 8.624, 21.601], [2.112, 8.624, 21.806], [5.956, 10.484, 19.947], [10.13, 3.375, 23.56], [7.69, 10.373, 23.61], [7.69, 6.868, 23.615], [7.189, 10.34, 18.151], [6.247, 10.372, 22.088], [5.966, 3.543, 19.764], [5.045, 4.013, 15.38], [2.44, 3.373, 23.621], [9.804, 8.597, 19.448], [9.831, 1.522, 19.522], [5.938, 6.674, 19.815], [2.441, 10.373, 23.62], [0.733, 10.376, 19.886], [3.585, 8.623, 23.197], [7.362, 1.622, 21.794], [4.832, 5.13, 21.61], [2.112, 1.623, 21.807], [3.157, 8.648, 17.923], [1.0, 3.372, 22.089], [3.398, 3.37, 19.826], [7.146, 7.064, 18.188], [8.719, 6.812, 19.581], [10.132, 10.369, 23.56], [8.836, 8.619, 23.187], [9.849, 5.13, 19.529], [7.689, 3.37, 23.609], [4.517, 1.611, 19.512], [4.46, 8.664, 19.518], [0.999, 10.372, 22.089], [1.969, 6.915, 18.186], [7.362, 5.123, 21.795], [0.731, 6.857, 19.949], [6.146, 6.697, 16.467], [0.667, 8.564, 17.977], [7.359, 8.62, 21.802], [3.585, 5.122, 23.196], [10.131, 6.87, 23.557], [8.835, 5.12, 23.185], [2.115, 6.684, 16.071], [0.637, 1.674, 17.987], [4.882, 6.873, 23.572], [8.688, 10.3, 19.738], [2.439, 6.873, 23.616], [4.462, 5.094, 19.576], [3.389, 6.843, 19.696], [7.795, 5.086, 17.742], [4.884, 10.375, 23.566], [6.245, 6.87, 22.093], [3.031, 4.283, 13.26], [1.661, 10.607, 16.105], [8.393, 8.638, 17.839], [7.293, 2.941, 16.151], [6.056, 8.615, 15.467], [5.472, 1.774, 15.759], [6.689, 10.539, 16.143], [3.07, 4.795, 15.416], [5.851, 1.671, 17.987], [1.85, 8.673, 15.271], [5.475, 3.617, 13.019], [0.427, 1.73, 15.694], [8.998, 7.56, 12.918], [6.972, 4.98, 15.575], [3.202, 1.651, 17.906], [0.164, 6.208, 15.5]]}, "notes_on_the_results": {"known_limit": "Where our DFT code holds a lanthanide's 4f shell in the core, it uses pslibrary's PAW files with an added f projector. That projector was set by agreement with VASP, so a repeat in VASP isn't wholly independent. "}, "run_times": ["melt and quench of 2 cells with the learned potential PET-MAD, 64 runs (160 atoms): 2,062 to 4,887 s each on 4 vCPUs (AMD EPYC, Intel Xeon).", "r²SCAN relaxation in our DFT code, 120 runs (160 atoms): 135 to 909 s each on 16 vCPUs (AMD EPYC, Intel Xeon).", "HSE06 single point in our DFT code, 3 runs (160 atoms): 547 to 818 s each on 16 vCPUs (AMD EPYC)."]}